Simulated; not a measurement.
{"formula": "Mg5(CO3)4(OH)2·4H2O", "space_group": "P2_1/c", "property": "spin–orbit splittings at the band edges", "method": {"name": "r²SCAN with spin–orbit coupling", "program": "dft", "known_error": "In our tests on 11 semiconductors with no atom heavier than tellurium, r²SCAN's split-off energies were typically 5% under the measured ones (in Carrier and Wei, arXiv:cond-mat/0403409), while its gaps are usually too narrow, and its spin splittings have had only one test against measurement (Sakano et al., arXiv:1205.3005)."}, "notes": ["The bands, and so the gap, were made self-consistent with spin–orbit coupling, with no atom moved.", "The crystal has an inversion, which with time reversal keeps every level twofold, so no band's spins are split.", "Coordinates of k are in the reciprocal axes of the conventional cell.", "The remaining notes are on the crystal's structure and ground state.", "The gap in r²SCAN+rVV10 is typically 20 to 30% too narrow, by our tests."], "structure": {"cell": {"a": 9.973, "b": 8.947, "c": 8.282, "beta": 114.03}, "sites": [["Mg", "2a", 0, 0, 0], ["Mg", "4e", 0.3442, 0.062, 0.9919], ["Mg", "4e", 0.3453, 0.0683, 0.3621], ["H", "4e", 0.1352, 0.5888, 0.8779], ["H", "4e", 0.1518, 0.6435, 0.3141], ["H", "4e", 0.2321, 0.6289, 0.6263], ["H", "4e", 0.2406, 0.582, 0.0846], ["H", "4e", 0.3087, 0.7067, 0.366], ["C", "4e", 0.0817, 0.2248, 0.7642], ["C", "4e", 0.474, 0.171, 0.7359], ["O", "4e", 0.0054, 0.1815, 0.1477], ["O", "4e", 0.0188, 0.1102, 0.7937], ["O", "4e", 0.2222, 0.2416, 0.8528], ["O", "4e", 0.2244, 0.5216, 0.6211], ["O", "4e", 0.2382, 0.5725, 0.9663], ["O", "4e", 0.2473, 0.6217, 0.3076], ["O", "4e", 0.4322, 0.193, 0.2172], ["O", "4e", 0.4913, 0.099, 0.8777], ["O", "4e", 0.5016, 0.1074, 0.6134]], "relaxed_in": "r²SCAN+rVV10", "starting_structure": "a measured one from the Crystallography Open Database"}, "values": {"r²SCAN_gap_without_the_coupling_eV": 5.27, "r²SCAN_gap_with_the_coupling_eV": 5.27, "valence_top_at": "zone-boundary point k = (0.5, 0, 0)", "conduction_bottom_at": "Γ", "valence_spin_splitting_meV": 0, "valence_spin_splitting_coefficient_α_eV_Å": 0, "conduction_spin_splitting_meV": 0, "conduction_spin_splitting_coefficient_α_eV_Å": 0}, "ground_state": {"method": "r²SCAN+rVV10", "program": "dft", "energy_above_hull_meV_per_atom": 11, "magnetic_order": "none"}, "notes_on_the_results": {"notes": ["Without the coupling, neither edge is a threefold level that lies clear of the other bands, so no split-off energy is given."]}, "run_times": {"this_property": ["r²SCAN single point, 2 runs (74 atoms): 5 s (16 k-points) and 32 s (60 k-points) on 16 vCPUs.", "r²SCAN single point with band energies, 2 runs (74 atoms, 16 k-points): 10 s (bands at 20 k-points) and 18 s (bands at 50 k-points) on 16 vCPUs (AMD EPYC).", "r²SCAN+SOC single point with band energies (74 atoms, 16 k-points, with a search for the band edges over many further k-points): 25 s on 16 vCPUs (AMD EPYC).", "Together these used 24 vCPU-minutes."]}}